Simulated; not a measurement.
{"formula": "CsKHgCl4", "space_group": "P2_1/m", "property": "spin–orbit splittings at the band edges", "method": {"name": "r²SCAN with spin–orbit coupling", "program": "dft", "known_error": "In our tests on 11 semiconductors with no atom heavier than tellurium, r²SCAN's split-off energies were typically 5% under the measured ones (in Carrier and Wei, arXiv:cond-mat/0403409), while its gaps are usually too narrow, and its spin splittings have had only one test against measurement (Sakano et al., arXiv:1205.3005)."}, "notes": ["The bands, and so the gap, were made self-consistent with spin–orbit coupling, with no atom moved.", "The crystal has an inversion, which with time reversal keeps every level twofold, so no band's spins are split.", "Coordinates of k are in the reciprocal axes of the conventional cell.", "The remaining notes are on the crystal's structure and ground state.", "The gap of a halide in r²SCAN+rVV10 is typically 25 to 35% too narrow, by our tests."], "values": {"r²SCAN_gap_without_the_coupling_eV": 3.31, "r²SCAN_gap_with_the_coupling_eV": 3.3, "valence_top_at": "zone-boundary point k = (0.5, 0, 0)", "conduction_bottom_at": "Γ", "valence_spin_splitting_meV": 0, "valence_spin_splitting_coefficient_α_eV_Å": 0, "conduction_spin_splitting_meV": 0, "conduction_spin_splitting_coefficient_α_eV_Å": 0}, "structure": {"cell": {"a": 7.23, "b": 7.126, "c": 9.328, "beta": 108.24}, "sites": [["Cs", "2e", 0.2523, 0.25, 0.4432], ["K", "2e", 0.275, 0.25, 0.9423], ["Hg", "2e", 0.7329, 0.25, 0.8244], ["Cl", "2e", 0.9096, 0.25, 0.6335], ["Cl", "2e", 0.9436, 0.25, 0.09], ["Cl", "4f", 0.5138, 0.0124, 0.2298]], "relaxed_in": "r²SCAN+rVV10", "starting_structure": "a calculated one from the Alexandria database"}, "ground_state": {"method": "r²SCAN+rVV10", "program": "dft", "energy_above_hull_meV_per_atom": 37, "magnetic_order": "none"}, "notes_on_the_results": {"notes": ["Without the coupling, neither edge is a threefold level that lies clear of the other bands, so no split-off energy is given."]}, "run_times": {"this_property": ["r²SCAN single point (14 atoms, 24 k-points): 12 s on 4 vCPUs (Intel Xeon).", "r²SCAN single point (14 atoms, 90 k-points): 12 s on 16 vCPUs (Intel Xeon).", "r²SCAN single point with band energies (14 atoms, 24 k-points, bands at 76 k-points): 16 s on 16 vCPUs (Intel Xeon).", "r²SCAN single point with band energies (14 atoms, 24 k-points, bands at 21 k-points): 26 s on 4 vCPUs (Intel Xeon).", "r²SCAN+SOC single point with band energies (14 atoms, 24 k-points, with a search for the band edges over many further k-points): 17 s on 16 vCPUs (Intel Xeon).", "Together these used 15 vCPU-minutes."]}}